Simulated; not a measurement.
{"series": "Knocking atoms off Si(111), with one H on each top Si atom, then modified (added H: 2 in the cell, or 1.7 per nm²), along the normal", "what_changes": "the kicked atoms", "about": "These values are gathered from the members' own records, and the series may have further members that aren't given here. A pair of members is compared in the methods that have both. The methods disagree on it if two put it in opposite orders, each by more than any stated margin, and it's otherwise too close to tell if one is within that margin. Signs are counted likewise. A percentage is null where the mean size is within the margin. Agreement between methods doesn't show that they're right.", "quantities": [{"quantity": "the least kick that takes it off, in eV", "methods_and_checks": ["Molecular dynamics in r²SCAN in VASP, on few k-points, with each threshold found to within 3%. Where surfaces are compared, each has one site, chosen for its few bonds to the host, and beside a foreign atom if any is. It needn't be the easiest site. A group's atoms all get the same velocity, and the threshold for a recoil of just one of them could be quite different. A sample was searched again in other functionals. Three thresholds in r²SCAN were checked against electron-beam damage. A threshold's largest part is the energy to free an atom, which was checked by 24 elements' cohesive energies, without zero-point or spin–orbit terms. In r²SCAN those are a mean of 0.36 eV (6%) off, and the differences between elements 0.51 eV (25%), of which 94% have the right sign. The three thresholds meet the marks that were set beforehand, but those differences miss theirs, of 20%, so a comparison between elemental solids is rough."], "members": [{"member": "H from atom 72, with 1 bond to Si", "r²SCAN": 3.5}, {"member": "SiH from atom 48, with 3 bonds to Si", "r²SCAN": 9.64}]}, {"quantity": "the frozen removal energy, in eV", "methods_and_checks": ["In VASP, on few k-points. The energy to take the kicked atoms far away with every atom frozen, theirs and the slab's, as single points on the r²SCAN structure. The slab and the free atoms are each neutral, and each the lowest that a few starting spins led to. The other methods start from r²SCAN's electronic states, and only rVV10 has long-range dispersion. Nothing relaxes, so it's more than a desorption energy. It can't be measured."], "members": [{"member": "H from atom 72, with 1 bond to Si", "r²SCAN": 3.45, "r²SCAN+rVV10": 3.46, "PBEsol": 3.47, "RPBE": 3.3, "HSE06": 3.45}, {"member": "SiH from atom 48, with 3 bonds to Si", "r²SCAN": 7.24, "r²SCAN+rVV10": 7.39, "PBEsol": 7.14, "RPBE": 6.4, "HSE06": 7.42}], "agreement": {"margin": 0.1, "all methods": {"on_each_member's_sign": {"agree": 2, "disagree": 0}, "on_each_pair's_order": {"agree": 1, "disagree": 0}}, "r²SCAN+rVV10 against r²SCAN": {"on_each_member's_sign": {"agree": 2, "disagree": 0}, "on_each_pair's_order": {"agree": 1, "disagree": 0}, "mean_difference": 0.08, "mean_absolute_difference_as_percent_of_the_mean_size": 1.5, "mean_absolute_difference_in_changes_between_members_as_percent_of_their_mean_size": 3.7}, "PBEsol against r²SCAN": {"on_each_member's_sign": {"agree": 2, "disagree": 0}, "on_each_pair's_order": {"agree": 1, "disagree": 0}, "mean_difference": -0.04, "mean_absolute_difference_as_percent_of_the_mean_size": 1.1, "mean_absolute_difference_in_changes_between_members_as_percent_of_their_mean_size": 3.2}, "RPBE against r²SCAN": {"on_each_member's_sign": {"agree": 2, "disagree": 0}, "on_each_pair's_order": {"agree": 1, "disagree": 0}, "mean_difference": -0.495, "mean_absolute_difference_as_percent_of_the_mean_size": 9.3, "mean_absolute_difference_in_changes_between_members_as_percent_of_their_mean_size": 18.2}, "HSE06 against r²SCAN": {"on_each_member's_sign": {"agree": 2, "disagree": 0}, "on_each_pair's_order": {"agree": 1, "disagree": 0}, "mean_difference": 0.09, "mean_absolute_difference_as_percent_of_the_mean_size": 1.7, "mean_absolute_difference_in_changes_between_members_as_percent_of_their_mean_size": 4.7}}}]}